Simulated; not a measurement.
{"reaction": "BiCl2(OMe) → BiCl2 + OMe", "what": "Loss of OMe from dichloro(methoxo)bismuth as a radical, in the gas", "ligands": {"OMe": "methoxo"}, "about": "Each species is calculated as one uncharged molecule in vacuum, in its lowest form found, whatever its form in a real solid, liquid or vapour. Molecules are chosen to fill series, and some have never been made.", "series": ["Loss of OMe from MCl2(OMe) as a radical, in the gas", "Loss of X from BiCl2X as a radical, in the gas", "Loss of OMe from Bi(OMe)Z2 as a radical, in the gas"], "method": {"program": "The DFT code, in Gaussian basis sets, with all electrons and scalar relativity (X2C).", "structures": "Shapes, conformers and spins were searched with the learned potential OrbMol-v2. The lowest few of each spin were then relaxed in PBE0-D3(BJ), which also gave the harmonic vibrations. That used x2c-TZVPPall on C and H, and the energies' basis on other atoms.", "energies": "Single points on those structures, each with a search for lower electronic states, in x2c-TZVPPall (quadruple zeta from K on) with added diffuse functions, and with no counterpoise correction. Open shells are unrestricted, and so is a singlet where that lowers it. Each species has the spin that is lowest in ωB97M-V, which is the main method. ωB97M(2) is a double hybrid.", "CCSD(T)": "On restricted Hartree–Fock orbitals, in x2c-TZVPPall, plus MP2's change on going to x2c-QZVPPall with added diffuse functions. Hf to Hg instead have cc-pwCVTZ-PP and cc-pwCVQZ-PP, with core potentials. The valence is correlated, with any shells just under it, and the rest is frozen. It isn't extrapolated to a complete basis.", "thermal_terms": "An ideal gas at 1 bar, of rigid rotors with PBE0-D3(BJ)'s unscaled harmonic vibrations. The entropy of modes under about 100 cm⁻¹ is damped by Grimme's formula. Only one conformer counts, so entropies and free energies of floppy molecules are rough. All the methods share these terms, and the spin–orbit shift.", "charges_and_bond_orders": "Intrinsic charges and spin populations come from the DFT code's own form of intrinsic atomic orbitals, and bond orders are Wiberg–Mayer indices in similar orbitals.", "spin_orbit_coupling": "Its shift is that of self-consistent two-component PBE0, in a triple-zeta basis with spin–orbit core potentials on heavy atoms. A light degenerate radical has its first-order lowering instead, and a free F, Cl or Br atom has its hydride's shift plus that lowering (an atom's from the DFT code's built-in PBE atom)."}, "check_against_measurements": "This reaction counts as unchecked, as the check had too few cases like it. On 36 measured main-group bond enthalpies (nearly all to H, halogens or alkyls, and none of them to Ga or In), ωB97M-V is off by a mean of 10 kJ/mol (3.1%), and passes the marks that were set beforehand.", "check_of_the_search": "Of 139 random reactions that were searched again, with 2.5 times the effort and other random starts, 0 of 263 species and 2 of 32 saddles came out over 4 kJ/mol lower. The largest fall in a barrier was 41 kJ/mol (13%). The reaction enthalpies moved by a mean of 0.1 kJ/mol (0.04%). That leaves out 1 whose repeat hadn't ended.", "products_less_reactants": {"enthalpy_at_298_K_kJ_per_mol": {"ωB97M-V": 245.7, "PBE0-D3(BJ)": 238.2, "r²SCAN-D4": 239.5, "ωB97M(2)": 260.7, "CCSD(T)": 260.0}, "agreement": "The 5 values agree on its sign. They span 23 kJ/mol, or 9% of ωB97M-V's.", "its_parts_kJ_per_mol": {"ωB97M-V electronic energy": 280.8, "spin–orbit shift": -22.3, "PBE0-D3(BJ) zero-point energy": -14.2, "heating to 298 K": 1.5}, "PBE0-D3(BJ)_entropy_at_298_K_J_per_mol_K": 165, "ωB97M-V_Gibbs_energy_at_1_bar_kJ_per_mol": {"298 K": 197, "500 K": 162, "700 K": 128}, "D3(BJ)_dispersion's_part_of_PBE0's_value_kJ_per_mol": 9.9}, "the_broken_bond_in_PBE0-D3(BJ)": {"ligand": "OMe", "distances_Å": {"Bi–O": 2.028}, "bond_order": 0.8, "relaxed_force_constant_N_per_m": 295, "ligand's_intrinsic_charge_e": -0.44, "ligand's_Bader_charge_e": -0.56, "electronic_energy_to_part_the_unrelaxed_fragments_kJ_per_mol": 279, "their_relaxation_afterwards_kJ_per_mol": {"the rest": 0, "the ligand": -6}}, "ceilings_on_the_rate": {"method": "A rough ceiling, as no path was searched: the equilibrium constant, times the rate at which the two products would rejoin if every collision of hard spheres 5 Å across did so, and at most kT/h. A barrier to rejoining, a change of spin or the need to line up makes the real rate lower, perhaps by powers of ten. It's the forward rate alone, in the high-pressure limit, so a small molecule at a reactor's pressure can be far slower, and a surface far faster. The rates aren't checked against measurements, and an error of 10 kJ/mol changes one 8-fold at 300 °C. The methods share their entropies, whose error can be tenfold too, and isn't in the spread.", "200 °C": {"log10_of_the_rate_per_s": {"ωB97M-V": -8.5, "PBE0-D3(BJ)": -7.7, "r²SCAN-D4": -7.8, "ωB97M(2)": -10.2, "CCSD(T)": -10.1}, "spread_across_methods_in_powers_of_ten": 2.5, "in_ωB97M-V": {"set_by": "the products' parting", "ΔH_kJ_per_mol": 244, "log10_of_the_prefactor_of_exp(−ΔH/RT)_per_s": 18.5}}, "300 °C": {"log10_of_the_rate_per_s": {"ωB97M-V": -3.8, "PBE0-D3(BJ)": -3.1, "r²SCAN-D4": -3.2, "ωB97M(2)": -5.2, "CCSD(T)": -5.1}, "spread_across_methods_in_powers_of_ten": 2.1, "in_ωB97M-V": {"set_by": "the products' parting", "ΔH_kJ_per_mol": 243, "log10_of_the_prefactor_of_exp(−ΔH/RT)_per_s": 18.4}}, "400 °C": {"log10_of_the_rate_per_s": {"ωB97M-V": -0.5, "PBE0-D3(BJ)": 0.1, "r²SCAN-D4": 0.0, "ωB97M(2)": -1.6, "CCSD(T)": -1.6}, "spread_across_methods_in_powers_of_ten": 1.8, "in_ωB97M-V": {"set_by": "the products' parting", "ΔH_kJ_per_mol": 242, "log10_of_the_prefactor_of_exp(−ΔH/RT)_per_s": 18.3}}}, "species": [{"species": "BiCl2(OMe)", "name": "dichloro(methoxo)bismuth", "formula": "CH3BiCl2O", "spin": "singlet", "starts_relaxed": {"by the learned potential": 24, "by DFT, until clearly higher": 3}, "in_PBE0-D3(BJ)": {"bonds_to_the_centre": [{"ligand": "Cl", "count": 2, "distances_Å": {"Bi–Cl": 2.438}, "bond_order": 0.82, "relaxed_force_constant_N_per_m": 190, "ligand's_intrinsic_charge_e": -0.41}, {"ligand": "OMe", "count": 1, "distances_Å": {"Bi–O": 2.028}, "bond_order": 0.8, "relaxed_force_constant_N_per_m": 295, "ligand's_intrinsic_charge_e": -0.44}], "angles_degrees": {"Cl–Bi–Cl": [96], "Cl–Bi–O": [98]}, "centre's_charge_e": {"intrinsic": 1.26, "Bader": 1.65}, "dipole_moment_D": 2.7, "highest_filled_level_eV": -8.29, "orbital_gap_eV": 6.4, "zero_point_energy_kJ_per_mol": 114.4, "entropy_at_298_K_J_per_mol_K": 387, "strongest_harmonic_infrared_bands_[cm⁻¹,km/mol]": [[319, 70], [336, 38], [523, 61], [1085, 159], [3023, 49]], "atoms_Å": "Bi 0.000 0.000 0.000; Cl 1.456 1.713 -0.943; Cl 0.527 -1.731 -1.634; C 2.605 -0.947 1.235; O 1.248 -0.630 1.469; H 2.709 -1.765 0.516; H 3.035 -1.262 2.188; H 3.162 -0.081 0.867"}}, {"species": "BiCl2", "name": "bismuth dichloride", "formula": "BiCl2", "spin": "doublet", "⟨S²⟩_in_ωB97M-V": 0.753, "starts_relaxed": {"by the learned potential": 8, "by DFT, until clearly higher": 3}, "in_PBE0-D3(BJ)": {"bonds_to_the_centre": [{"ligand": "Cl", "count": 2, "distances_Å": {"Bi–Cl": 2.427}, "bond_order": 0.91, "relaxed_force_constant_N_per_m": 201, "ligand's_intrinsic_charge_e": -0.38}], "angles_degrees": {"Cl–Bi–Cl": [99]}, "centre's_charge_e": {"intrinsic": 0.76, "Bader": 1.06}, "centre's_intrinsic_spin_population": 0.92, "dipole_moment_D": 3.56, "highest_filled_level_eV": -6.25, "orbital_gap_eV": 2.89, "zero_point_energy_kJ_per_mol": 4.7, "entropy_at_298_K_J_per_mol_K": 319, "strongest_harmonic_infrared_bands_[cm⁻¹,km/mol]": [[106, 2], [327, 71], [347, 27]], "atoms_Å": "Bi 0.000 0.000 0.000; Cl 1.203 -1.969 0.754; Cl -2.207 -0.580 0.827"}}, {"species": "OMe", "name": "methoxyl radical", "formula": "CH3O", "smiles": "C[O]", "spin": "doublet", "⟨S²⟩_in_ωB97M-V": 0.754}], "run_times": ["search over shapes, conformers and spins, with the learned potential OrbMol-v2, 3 runs (3 to 8 atoms): 9 to 32 s each on 4 vCPUs (AMD EPYC).", "PBE0-D3(BJ) relaxations and vibrations, in the DFT code, 3 runs (3 to 8 atoms): 26 to 552 s each on 4 vCPUs (AMD EPYC).", "single points in four functionals, with PBE0's charges and bond orders, in the DFT code, 3 runs (3 to 8 atoms): 17 to 106 s each on 4 vCPUs (AMD EPYC).", "PBE0 single points without and with spin–orbit coupling, in the DFT code, 3 runs (3 to 8 atoms): 6 to 20 s each on 4 vCPUs (AMD EPYC).", "CCSD(T) in a triple-zeta basis, and MP2 in a quadruple-zeta one, in the DFT code (8 atoms): 44 s on 16 vCPUs (AMD EPYC).", "CCSD(T) in a triple-zeta basis, and MP2 in a quadruple-zeta one, in the DFT code (3 atoms): 29 s on 8 vCPUs (AMD EPYC).", "CCSD(T) in a triple-zeta basis, and MP2 in a quadruple-zeta one, in the DFT code (5 atoms): 16 s on 4 vCPUs (AMD EPYC).", "PBE0-D3(BJ) single points of the two unrelaxed fragments, in the DFT code (3 atoms): 7 s on 4 vCPUs (AMD EPYC)."]}